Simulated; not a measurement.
{"formula": "Sc2MnSnC", "space_group": "P4/mmm", "property": "electric field gradients and quadrupole couplings", "method": {"name": "r²SCAN", "program": "dft", "known_error": "In our tests on 74 crystals, none a known magnet or with a U, 83 quadrupole couplings lay typically 10% from the measured ones, but small ones can be far off, and in four salts with nearly degenerate d orbitals Fe's Mössbauer splittings were mostly 1.6 to 3 times too large."}, "notes": ["The gradients are for atoms at rest. Vzz is the tensor's principal value of largest size. A coupling is the size of eQVzz/h, for the isotope's tabulated quadrupole moment Q (Stone, IAEA, INDC(NDS)-0833, 2021).", "Spin–orbit coupling is left out, which can move the gradients at and beside Sn. In our tests it moved some heavy elements' by next to nothing, and Bi's in Bi₂Se₃ by over half.", "The remaining notes are on the crystal's structure and ground state.", "r²SCAN can give a metal moments that are too large, or that the real one lacks, and can choose the wrong order."], "caution": "Some of these results are doubtful; see the notes after them.", "values": {"sites": {"Sc": {"Vzz_1e21_V_per_m2": -9.49, "asymmetry": 0.06, "Vzz_axis": "at right angles to c (towards a neighbouring C)", "isotope": "45Sc", "quadrupole_coupling_size_MHz": 50.5, "highest_NQR_line_MHz": 10.8}, "Mn": {"Vzz_1e21_V_per_m2": -13.3, "asymmetry": 0.1, "isotope": "55Mn", "quadrupole_coupling_size_MHz": 106, "highest_NQR_line_MHz": 31.7}, "Sn": {"Vzz_1e21_V_per_m2": -7.99, "asymmetry": 0.22}, "C": {"Vzz_1e21_V_per_m2": 0.32, "asymmetry": 0.33}}}, "structure": {"cell": {"a": 4.568, "c": 4.097}, "sites": [["Sc", "2e", 0, 0.5, 0.5], ["Mn", "1a", 0, 0, 0], ["Sn", "1c", 0.5, 0.5, 0], ["C", "1b", 0, 0, 0.5]], "relaxed_in": "r²SCAN", "starting_structure": "a calculated one from the Alexandria database"}, "ground_state": {"method": "r²SCAN", "program": "dft", "energy_above_hull_meV_per_atom": 0, "magnetic_order": "antiferromagnetic"}, "notes_on_the_results": {"notes": ["Among the atoms of Sc, Vzz lies along 2 different directions.", "At Mn, Sn and C, a coarser mesh of k-points may change the gradient by up to a quarter, or by 0.04 × 10²¹ V/m² where it is small.", "The gradients are those of the magnetic state, whose order, uneven filling of the orbitals or slight distortion can give a site a gradient or an asymmetry that the structure's symmetry forbids. Where it makes a site's atoms differ, the largest is given. Vzz runs from −9.49 to −9.10 at Sc. An NQR line leaves out the hyperfine field of that order, which would split it.", "The remaining notes are on the crystal's structure and ground state.", "In its magnetic order, a distortion strains the crystal by up to 0.3%, which is averaged out in the structure that is given."]}, "run_times": {"this_property": ["r²SCAN single point with electric field gradients, 2 runs (10 atoms, spin-polarised): 44 s (1,134 k-points) and 67 s (2,420 k-points) on 16 vCPUs (AMD EPYC)."]}}